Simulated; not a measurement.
{"formula": "LaZn13", "space_group": "Fm-3c", "property": "vacancy", "of": {"defect": "La vacancy", "charge": 0}, "method": {"name": "r²SCAN supercell, relaxed in a fixed cell", "program": "dft", "known_error": "In 25 pure metals the vacancy's energy was 0.3 eV from the measured one on average and up to 1.1 eV off; no alloy or metallic compound was checked, and of magnetic compounds only two oxides, whose O vacancies were 0.3 and 0.9 eV too high."}, "notes": ["It is in a supercell of 56 atoms that repeats every 8.5 Å.", "Its cell was run without spin, so no moment was looked for.", "In the compound the chemical potential of La is at most its element's, and wherever it is lower, the vacancy costs less by as much."], "caution": "Some of these results are doubtful; see the notes after them.", "structure": {"cell": {"a": 12.05}, "sites": [["La", "8a", 0.25, 0.25, 0.25], ["Zn", "8b", 0, 0, 0], ["Zn", "96i", 0, 0.1206, 0.1785]], "relaxed_in": "r²SCAN", "starting_structure": "a calculated one from the Materials Project"}, "values": {"formation_energy_with_its_atom_put_in_its_element_eV": 3.68, "the_same_with_no_atom_moved_eV": 3.71, "element_as": "double hcp La (space group P6_3/mmc)", "change_of_net_moment_muB": null}, "ground_state": {"method": "r²SCAN", "program": "dft", "energy_above_hull_meV_per_atom": 0, "magnetic_order": "none"}, "notes_on_the_results": {"notes": ["The energy with no atom moved is rough, since it adds the gain by relaxing as found on the relaxation's coarser k-points.", "Relaxing moves the nearest atoms: 24 Zn by 0.01 Å inwards.", "The final run's finer k-points lowered the vacancy's energy by 0.15 eV, which is included. A learned potential (PET-OMat) gave DFT its first guess, and found no other low minimum by pushing the atoms around this vacancy."]}, "run_times": {"this_property": ["The learned potential PET-OMat, relaxations of a supercell with a vacancy (55 atoms, 1 defect position): 29 s on 16 vCPUs (AMD EPYC).", "r²SCAN relaxation in a fixed cell, 2 runs (25 k-points): 15 s (55 atoms, 3 steps) and 19 s (56 atoms, 4 steps) on 16 vCPUs (AMD EPYC).", "r²SCAN single point, 3 runs: from 20 s (55 atoms, 25 k-points) to 58 s (55 atoms, 200 k-points) on 16 vCPUs, summing to 1.8 min.", "r²SCAN single point (28 atoms, 50 k-points): 22 s on 4 vCPUs (Intel Xeon).", "Together these used 48 vCPU-minutes.", "Its runs, timed or not, include those on the perfect crystal, but not any shared ones behind its element's energy."]}}